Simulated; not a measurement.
{"formula": "Hf2TaNb5", "space_group": "I4/mmm", "property": "optical response and colour of a metal", "method": {"name": "r²SCAN", "program": "dft", "known_error": "In our tests on 21 metals, its reflectance near 633 nm missed the measured one by 4 percentage points in the median, but by 19 to 28 in copper, TiN and AuAl₂, and in an earlier test by 38 in VN."}, "notes": ["The spectrum is that of independent particles, without local fields or spin–orbit coupling. The free electrons' damping isn't calculated, but taken as 0.1 eV. The transitions between bands are smeared by 0.1 eV, and their lifetimes, which would smooth peaks and dips, are left out.", "A reflectance is a flat surface's at normal incidence, and the colour is that of its mirror reflection in daylight. They and ε are means over polarisations. The film is free-standing and has that mean ε, and the sunlight is AM1.5G. The sphere is far smaller than the wavelength, and a value for a range is a mean over photon energy. The dip is the lowest clear local minimum from 390 to 750 nm, and its place is only rough.", "The lowest plasmon is taken as the first energy at which ε₁ rises through zero with an ε₂ under 2, or under 5 if that zero is sharp. The strongest peak of energy loss can lie far higher. Over 8 eV ε₁ often grazes zero, so the plasmon can be many eV wide, and another zero could have counted. Its energy hasn't been tested against measurement."], "structure": {"cell": {"a": 4.713, "c": 13.73}, "sites": [["Hf", "4e", 0, 0, 0.2481], ["Ta", "2a", 0, 0, 0], ["Nb", "2b", 0, 0, 0.5], ["Nb", "8g", 0, 0.5, 0.1143]], "relaxed_in": "r²SCAN", "starting_structure": "a calculated one from the Alexandria database"}, "values": {"unscreened_plasma_energy_of_free_electrons_eV": 6.43, "least_unscreened_plasma_energy_over_polarisations_eV": 5.2, "polarisation_of_plasmon_and_onset": "across c", "lowest_plasmon_eV": 13.04, "interband_onset_eV": null, "reflectance_percent": {"450 nm": 48, "550 nm": 47, "633 nm": 65, "650 nm": 68}, "permittivity_at_633_nm": {"ε1": -9.0, "ε2": 12}, "dip_in_reflectance": {"wavelength_nm": 520, "reflectance_percent": 44}, "interband_ε2": {"0.5 eV": 81, "0.75 eV": 40, "1 eV": 36, "1.25 eV": 27, "1.5 eV": 22, "2 eV": 11, "3 eV": 17, "5 eV": 17}, "plasmonic_quality_−ε1/ε2_at_633_nm": 0.74, "colour_CIELAB": {"L*": 76, "a*": 12, "b*": 3, "C*": 12}, "sunlight_absorbed_by_an_opaque_piece_percent": 32, "daylight_through_a_10_nm_film_percent": 35, "width_of_hyperbolic_range_eV": 0.0, "absorption_of_a_small_sphere_in_water_um2_per_um3": {"400 to 700 nm": 17, "700 to 1350 nm": 3.4}, "mean_interband_ε2_from_800_to_2500_nm": 36}, "ground_state": {"method": "r²SCAN", "program": "dft", "energy_above_hull_meV_per_atom": 57, "magnetic_order": "none"}, "notes_on_the_results": {"notes": ["The free electrons' plasma energy is 6.43 eV (7.0 across c and 5.2 along c). The plasmon is given for light polarised across c, where the crystal conducts best. That polarisation's ε₁ first rises through zero at 2.32 eV, but with an ε₂ of 11 that is too damped to count as a plasmon. The lowest zero that is sharp, or has little loss, is the plasmon at 13.04 eV.", "Up to 8 eV, the mean ε₂ of the transitions between bands has local peaks of 17 at 3.0 eV and 19 at 4.7 eV. For light polarised across c, the ε₂ of the transitions between bands is already over 1 at 0.3 eV, the lowest energy that is looked at, so no onset is given. A clear window, in which it stays under 1 just above the plasmon, is looked for only where the plasmon lies under 5 eV.", "At 633 nm, depending on the polarisation, it reflects 66% across c and 62% along c, a contrast of 4 points.", "Between 0.5 and 5 eV, a small sphere of it in water absorbs with its most prominent peak at 2.19 eV, where its cross-section for each volume is 22 μm² per μm³ and ε is −2.7 + 9.8i. By 5 eV that cross-section has risen further, to 31. The sphere's plasmon needs ε₁ near −3.5 and a small ε₂.", "From 2.93 eV to 3.37 eV, ε₁ is negative for one polarisation and positive for another, and that is the widest of several such stretches. But to count as hyperbolic it has to be larger in size than ε₂ in both, and no such range is 0.05 eV wide. Within that stretch it comes nearest at 3.08 eV, where ε is 1.6 + 16i across c and −1.1 + 17i along c."]}, "run_times": {"this_property": ["r²SCAN single point with independent-particle optics (8 atoms, 400 k-points, 200-point k-mesh for the optics, 153 bands, k·p interpolation between the k-points): 77 s on 4 vCPUs (AMD EPYC)."]}}